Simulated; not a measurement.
{"formula": "Hf2Pt2GaSb", "space_group": "I-42d", "property": "refractive index and optical absorption", "method": {"name": "r²SCAN by independent particles, moved to HSE06's gap, without excitons, local fields, phonons or spin–orbit coupling", "program": "dft", "known_error": "In our tests on 54 crystals with direct gaps over 1.2 eV, it missed the refractive index measured below the gap by 3% on average, while Abbe numbers were about a quarter too high, and absorption near the edge was often only half the measured."}, "notes": ["If p, d or f levels of Pt and Sb form a band edge, spin–orbit coupling mixes them, which can brighten a weak or forbidden transition, though not one that parity forbids.", "The onsets share the error of HSE06's gap. In our tests on nine compounds of Pd, Pt or Ir without moments, none an oxide, fluoride or chloride, HSE06 missed the measured gap by 0.3 eV on average, either way.", "The remaining notes are on the crystal's structure and ground state.", "In an intermetallic compound, boride, carbide or silicide of a transition metal, the gap in r²SCAN can be too wide as well as too narrow.", "With spin–orbit coupling a gap in r²SCAN is usually too narrow, so it needn't be nearer the real one than the gap without."], "caution": "Some of these results are doubtful; see the notes after them.", "structure": {"cell": {"a": 6.26, "c": 12.493}, "sites": [["Hf", "8c", 0, 0, 0.2443], ["Pt", "8d", 0.245, 0.25, 0.125], ["Ga", "4a", 0, 0, 0], ["Sb", "4b", 0, 0, 0.5]], "relaxed_in": "r²SCAN", "starting_structure": "a calculated one from the Open Quantum Materials Database"}, "values": {"refractive_index_at_long_wavelengths": 3.87, "electronic_permittivity": 15.0, "refractive_index_at_589_nm": 5.08, "refractive_index_at_589_nm_by_polarisation": {"across c": 5.07, "along c": 5.08}, "birefringence_at_long_wavelengths": 0.009, "birefringence_at_589_nm": 0.009, "abbe_number": null, "onset_of_direct_absorption_at_1_per_μm_eV": 1.76, "onset_above_band_gap_eV": 0.47, "onset_of_direct_absorption_at_10_per_μm_eV": 2.17, "direct_absorption_at_589_nm_per_μm": 5.9, "efficiency_of_an_ideal_solar_cell_0.5_μm_thick_by_direct_absorption_percent": 19.0}, "ground_state": {"method": "r²SCAN", "program": "dft", "energy_above_hull_meV_per_atom": 0, "magnetic_order": "none"}, "notes_on_the_results": {"notes": ["Every transition is moved up by 0.19 eV, which makes the least direct gap 1.30 eV, as in HSE06. That is also its band gap.", "The transition across r²SCAN's least direct gap, at Γ, is forbidden or nearly so: its Kane energy 2|p|²/m is under 0.01 eV. The first transition at that point whose mean Kane energy is 1 eV or more lies 1.07 eV higher.", "Direct absorption that is under 1 per μm, but can still matter in a thick piece, begins at the least direct gap of 1.30 eV.", "The polarisations' onsets lie close together: their spread, from where one reaches 1 per μm to where all do, is 0.04 eV.", "Up to 8 eV, the mean ε₂, smoothed, has peaks of 24 at 3.1 eV and 11 at 6.3 eV.", "Light of 589 nm lies above the direct gap, so the index there is the real part of a complex one, which we haven't tested and which can change fast with the wavelength. The mean index rises by 0.7043 from 656 to 486 nm, for an Abbe number of 5.8, which doesn't count, since the crystal absorbs at or near those wavelengths.", "Sunlight (AM1.5G) offers 35.9 mA/cm² above the band gap of 1.30 eV, of which a film 500 nm thick on a mirror, with no reflection at its front, absorbs 20.9. With only the radiative loss of a perfect absorber with that gap, a film's efficiency would be 19.0%.", "Spin–orbit coupling, which is left out, narrows the least direct gap by 0.11 eV, and may move the onsets by as much."]}, "run_times": {"this_property": ["HSE06 single point with band energies (12 atoms, 75 k-points, bands at 5 k-points): 2.0 min on 16 vCPUs (AMD EPYC).", "r²SCAN single point with independent-particle optics, 2 runs (12 atoms, 75 k-points): 30 s (1 k-point for the optics, 58 empty bands) and 8.3 min (88 empty bands) on 4 vCPUs (AMD EPYC).", "Together these used 67 vCPU-minutes."]}}